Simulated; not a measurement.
{"formula": "Si", "crystal": "Si", "space_group": "Fd-3m", "property": "how much a point defect lowers the lattice thermal conductivity", "of": {"defect": "N between the atoms", "charge": -1, "unpaired_electrons": 0, "masses_amu": {"N": 14.0}, "1e20_per_cm3_as_percent_of_the_atoms": 0.2}, "series": ["Defects between the atoms in Si, at a charge of −1, as scatterers of heat", "N between the atoms in Si, at each charge, as a scatterer of heat", "N between the atoms in different crystals, at a charge of −1, as a scatterer of heat"], "method": {"programs": "VASP 6.6.1 for the forces, phono3py 4.13 for three-phonon scattering and the Boltzmann equation, FourPhonon 1.3 for four-phonon scattering, and our own scripts for the sum over the three lowest branches, isotope scattering (by Tamura's formula), relaxations, force constants and T-matrix", "steps": ["The defect's spin and starting structure were taken from a separate search of ours in VASP, among several structures. By that search's energies in r²SCAN, set against HSE06's band edges, this is its stable charge for Fermi levels from 0.89 to 1.14 eV above the valence-band top, in a gap of 1.14 eV.", "It was relaxed in r²SCAN in supercells of 64 and 216 sites, and from r²SCAN's structure in HSE06 and in PBEsol in 64, each at that method's own lattice constants, in a uniform background charge. Since one k-point can distort a defect in the small supercell, r²SCAN relaxed it there with 4 symmetric ones, and the force that one alone then leaves was taken out of the other two methods' relaxations. Its distances and stretching constants are given for the large supercell in r²SCAN, and for the small one in the other two.", "In each of those, force constants were calculated for the guest and its first neighbours, and for any far-moved or spin-bearing atoms and their neighbours, by moves of ±0.02 Å, with symmetry used for equivalent atoms. HSE06 and PBEsol take the change from the small supercell to the large one from r²SCAN. Further out, to about 11 Å, the change in the force constants comes from the defect's strain and the pure crystal's third-order constants.", "Each phonon's rate of scattering is the T-matrix's, which holds to all orders for one defect in an endless crystal (after Mingo and others, 2010). It's averaged over the defect's orientations, multiplied by the concentration, and added to the phonon's other rates. A rate that is given for a frequency is a weighted mean over the phonons within about 12% of it, each scaled to it as the fourth power (or within about 20% and as the square, for the pure crystal's). So near a sharp resonance it can be far from the rate at that very frequency. Mass and bonds interfere, so their separate parts don't add up to the whole. A resonance here is a frequency at which one scattering channel's phase shift rises through an odd multiple of π/2, where that channel scatters as strongly as it can. It may be sharp or very broad, and is counted only if the shift goes on by at least 0.1π before it falls back. The shifts are found with the crystal's spectrum smoothed over about 0.2% of its highest frequency, so a resonance that needs a sharper feature of that spectrum, such as a flat band's edge, isn't counted. In 200 tests on coarser grids of frequencies and wavevectors, 96% gave the same result within 3%. In the others the lowest resonance moved by up to 60%, or was found on only one grid.", "The pure crystal was relaxed in each method, at 0 K and with no thermal expansion. HSE06's was relaxed in r²SCAN with the hybrid's change in the forces and stress added, as found in a supercell of 64 atoms.", "Its harmonic force constants come from moving each atom by ±0.02 Å, in r²SCAN in a supercell of 216 atoms. HSE06's and PBEsol's are those, plus the method's own difference from r²SCAN in 64 atoms. Each supercell has one k-point, away from Γ, and a cutoff of 420 eV.", "Its third- and fourth-order constants were fitted to the forces in small, randomly shaken supercells, in r²SCAN and in PBEsol. HSE06 has no fit of its own. It takes r²SCAN's, with the third order multiplied by 1.02, the ratio of the two methods' cubic forces in one shaken supercell.", "The conductivity is the lattice's alone, with three-phonon, four-phonon and natural isotope scattering, and is a mean over directions unless one is named. Relaxation times were summed over a mesh of 29,791 wavevectors, except in the three lowest branches, which our own script summed over 6,000 distinct ones that crowd towards Γ. There the three- and four-phonon rates are interpolated, with the three-phonon ones near Γ calculated on meshes two and four times as fine. For longer waves than were calculated, both are taken to fall as the square of the frequency. What the full solution of the Boltzmann equation adds to the relaxation times' result was taken from a mesh of 9,261 wavevectors, and the tunnelling between branches was added."], "known_error": "This method missed our pass mark against measurements at 300 K. For 11 impurities that give few free carriers, r²SCAN's added thermal resistivity is typically off by a factor of 1.6, either way, where the mark was 1.5. The worst three are off by 2.5 to 3, and the conductivity itself typically by 22%. Of 21 pairs of their samples that differ clearly, 15 are in the right order. A twelfth impurity gave no result. No interstitial is in that check. It's much worse for dopants that give free carriers. For five in Si, 3C-SiC and GaN, the measured added resistivity is typically four times r²SCAN's, and can be far more, probably because the carriers' own scattering is left out. So these values aren't those of a crystal with that many free carriers. The change in the force constants is cut off beyond the nearest atoms, in every method alike. Against r²SCAN's own forces for a frozen sound wave, on ten dopants, that put the bonds' part of the scattering off by about 10% in the middle of the acoustic band, and by a typical factor of 1.5 (2.7 at worst) at the lowest frequencies tested, either way. Against published calculations of 12 defects, r²SCAN's added resistivity is within 40% for nine. For three shallow dopants it's about two to four times smaller than theirs, which we haven't explained."}, "results": {"r²SCAN": {"mean_conductivity_at_300_K_without_free_carriers_W_per_m_K": {"pure": 159, "1e17 per cm³": 158, "1e18 per cm³": 155, "1e19 per cm³": 141, "1e20 per cm³": 92.4, "1e21 per cm³": 38.5}, "defects_per_cm3_that_lower_it_by": {"a tenth": 8.7e+18, "half": 1.6e+20}, "with_1e20_defects_per_cm3": {"fall_at_300_K_percent": 42, "added_thermal_resistivity_at_300_K_m_K_per_kW": 4.5, "conductivity_at_300_K_with_part_of_the_scattering_W_per_m_K": {"the change of the bonds alone, as if the guest had no mass": 101}, "other_conductivities_W_per_m_K": {"at 200 K": {"pure": 285, "with_defects": 139}, "at 400 K": {"pure": 110, "with_defects": 71.0}, "at 600 K": {"pure": 67.1, "with_defects": 48.6}, "with boundaries that limit free paths to 20 nm, at 300 K": {"pure": 17.9, "with_defects": 14.5}, "with boundaries that limit free paths to 100 nm, at 300 K": {"pure": 46.2, "with_defects": 29.7}, "with boundaries that limit free paths to 1000 nm, at 300 K": {"pure": 95.0, "with_defects": 51.2}}, "below_which_half_of_the_heat_is_carried_by_relaxation_times_at_300_K": {"frequency_THz": {"pure": 3.1}, "free_path_nm": {"pure": 370}}, "mean_scattering_rates_of_phonons_at_300_K_per_ns": {"1 THz": {"by_the_defects": 0.11, "by_their_bonds_alone": 0.03, "in_the_pure_crystal": 0.95}, "1.5 THz": {"by_the_defects": 0.71, "by_their_bonds_alone": 0.32, "in_the_pure_crystal": 2.5}, "2 THz": {"by_the_defects": 1.2, "by_their_bonds_alone": 82, "in_the_pure_crystal": 5.5}, "3 THz": {"by_the_defects": 41, "by_their_bonds_alone": 18, "in_the_pure_crystal": 14}, "4 THz": {"by_the_defects": 92, "by_their_bonds_alone": 91, "in_the_pure_crystal": 41}, "6 THz": {"by_the_defects": 71, "by_their_bonds_alone": 44, "in_the_pure_crystal": 53}}}, "the_guest's_neighbours": [{"to": "2 Si", "distance_Å": 1.64, "stretching_constant_eV_per_Å2": 30.6}, {"to": "2 Si", "distance_Å": 2.8, "stretching_constant_eV_per_Å2": 0.4}], "principal_stiffnesses_against_moving_that_atom_alone_eV_per_Å2": {"N": [0.7, 6.3, 61.9]}}, "HSE06": {"no_result": "In r²SCAN, its distortion in the large supercell is much like that in the small one, but turned or mirrored. So the force constants that HSE06 takes from r²SCAN don't fit its own, and no values are given."}, "PBEsol": {"no_result": "In r²SCAN, its distortion in the large supercell is much like that in the small one, but turned or mirrored. So the force constants that PBEsol takes from r²SCAN don't fit its own, and no values are given."}}, "structure": {"host": {"cell_in_Å": {"r²SCAN": {"a": 5.44}, "HSE06": {"a": 5.432}, "PBEsol": {"a": 5.436}}, "sites_in_r²SCAN": [["Si", "8a", 0.125, 0.125, 0.125]], "origin_choice": 2, "starting_structure": "a measured one from the Crystallography Open Database"}, "the_guest's_place_in_r²SCAN_as_fractions_of_the_cell": [0.83, 0.082, 0.751], "nearby_atoms_in_r²SCAN_in_Å_from_the_guest_with_x_along_a_and_y_in_the_plane_of_a_and_b": [["N", 0.0, 0.0, 0.0], ["Si", -1.29, 0.5, -0.89], ["Si", 0.51, -1.29, 0.88], ["Si", 1.74, 0.16, 2.19], ["Si", 0.16, 1.73, -2.2], ["Si", -2.6, 1.68, 0.63], ["Si", 1.69, -2.6, -0.64], ["Si", 1.55, 2.91, -0.7], ["Si", 2.92, 1.55, 0.69], ["Si", -1.09, -2.53, 2.07], ["Si", -2.52, -1.09, -2.08], ["Si", -1.12, 2.91, 2.0], ["Si", 2.92, -1.13, -2.01], ["Si", 0.25, 1.55, 3.37], ["Si", 1.56, 0.25, -3.38]]}, "notes": {"on all the methods": ["These values are for this defect alone, spread at random, with no clusters or precipitates. The higher concentrations may be far more than the crystal can dissolve.", "A charged defect comes with free carriers or with other defects that balance its charge, and their own scattering is left out, as is any heat that carriers conduct. For a shallow dopant, the free carriers can scatter more than the dopant does.", "Spin–orbit coupling is left out.", "In r²SCAN, the added resistivity at 1e20 per cm³ changes by 2.2% without the finest mesh of wavevectors, by relaxation times.", "In the small supercell, one k-point leaves a force of up to 0.30 eV/Å in r²SCAN on the structure that was relaxed with several. So the defect feels its periodic images strongly there, and the other methods' differences from r²SCAN are less sure.", "The pure crystal's own force constants and scattering rates were calculated once beforehand, in 83 core-hours, which the runs below leave out.", "VASP prints its BRMIX warning once in a charged cell's first, rough run, since that starts from neutral atoms' density. That one is harmless."], "on r²SCAN": ["The guest is held so loosely that it would move by 0.46 Å (root mean square) along its softest direction at 300 K, against 0.07 Å in the pure crystal. Harmonic force constants describe that poorly, so these values are rough.", "In the large supercell it relaxed to roughly a turned or mirrored copy of its structure in the small one, with an atom 0.69 Å away from its place there. So only the large supercell's force constants are used."]}, "run_times": ["r²SCAN relaxation in VASP, 5 runs (65 to 217 atoms): 400 to 1,724 s each on 32 vCPUs (AMD EPYC, Intel Xeon).", "r²SCAN relaxation in VASP (65 atoms): 45 s on 16 vCPUs (AMD EPYC).", "r²SCAN force constants in VASP, 2 runs (65 atoms): 507 to 1,941 s each on 16 vCPUs (AMD EPYC, Intel Xeon).", "the change in the force constants, and the supercell's stability, 4 runs: 1 to 3 s each on 4 vCPUs (AMD EPYC, Intel Xeon).", "r²SCAN force constants in VASP, 9 runs (217 atoms): 1,064 to 2,354 s each on 32 vCPUs (AMD EPYC, Intel Xeon).", "the T-matrix, and the Boltzmann equation in phono3py: 258 s on 16 vCPUs (Intel Xeon).", "the scattering's phase shifts, for any resonances: 60 s on 16 vCPUs (AMD EPYC).", "HSE06 relaxation in VASP (65 atoms): 359 s on 16 vCPUs (AMD EPYC).", "HSE06 force constants in VASP, 2 runs (65 atoms): 1,659 to 2,019 s each on 16 vCPUs (AMD EPYC, Intel Xeon).", "PBEsol relaxation in VASP (65 atoms): 105 s on 16 vCPUs (Intel Xeon).", "PBEsol force constants in VASP (65 atoms): 442 s on 16 vCPUs (AMD EPYC)."]}